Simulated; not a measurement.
{"formula": "CaNi4Cu8", "space_group": "I4/mmm", "property": "relaxed structure and formation energy", "method": {"name": "r²SCAN", "program": "dft", "known_error": "On alloys and other crystals with few anions or none in our tests, it missed measured formation enthalpies by 0.05 eV per atom and volumes by 1.5% on average. Its competing phases and elements may have used any of our builds. Put on one zero, their energies agreed within 0.13 meV per atom in nine of ten, but about one magnetic run in fifty ended in another state."}, "notes": ["A learned potential took the relaxation's first steps, and DFT finished it. No distortion of lower symmetry was looked for, except any that an order of spins or orbitals brings, so the crystal may be unstable against one.", "The hull is built from a list of measured and predicted phases of these elements, in the same method. Most of those were relaxed by a learned potential and then loosely by DFT, which in a few left the potential's cell as it was.", "In our tests the cohesive energies of 22 transition metals missed by 0.4 eV per atom on average, and a compound carries its elements' errors in proportion.", "The states at the Fermi level are averaged over about 0.1 eV.", "A label such as Cu1 counts that element's sites, in the structure's order.", "The formation energy is relative to fcc Ca, ferromagnetic fcc Ni and fcc Cu.", "Our list of phases has no other structure of this formula, so none was compared."], "structure": {"cell": {"a": 8.296, "c": 4.722}, "sites": [["Ca", "2a", 0, 0, 0], ["Ni", "8f", 0.25, 0.25, 0.25], ["Cu", "8i", 0.3522, 0, 0], ["Cu", "8j", 0.2722, 0.5, 0]], "relaxed_in": "r²SCAN", "before_relaxation": {"source": "a calculated one from the Alexandria database", "space_group": "I4/mmm", "cell": {"a": 8.368, "c": 4.817}, "sites": [["Ca", "2a", 0, 0, 0], ["Ni", "8f", 0.25, 0.25, 0.25], ["Cu", "8i", 0.3512, 0, 0], ["Cu", "8j", 0.2741, 0.5, 0]]}}, "values": {"formation_energy_eV_per_atom": -0.024, "energy_above_hull_meV_per_atom": 29, "cohesive_energy_eV_per_atom": 4.01, "band_gap_eV": 0.0, "states_at_fermi_level_per_eV_per_atom": 0.51, "unenhanced_sommerfeld_coefficient_mJ_per_K2_per_mol_of_atoms": 1.21, "density_g_per_cm3": 8.0, "volume_Å3_per_atom": 12.5, "magnetic_order": "none", "dimensions_of_bonding": 3, "is_polar": false, "nearest_neighbours_Å": {"Ni–Ni": 2.36, "Ni–Cu": 2.39, "Cu–Cu": 2.45, "Ca–Cu": 2.92}, "neighbours": {"Ca": "12 Cu (4 at 2.92 and 8 at 3.02 Å) and 8 Ni at 3.16 Å", "Ni": "2 Ni at 2.36 Å, 8 Cu (4 at 2.39 and 4 at 2.53 Å) and 2 Ca at 3.16 Å [icosahedron]", "Cu1": "9 Cu (5 at 2.45 to 2.58 and 4 at 2.93 Å), 4 Ni at 2.53 Å and 1 Ca at 2.92 Å", "Cu2": "4 Ni at 2.39 Å, 6 Cu (2 at 2.57, 2 at 2.58 and 2 at 2.67 Å) and 2 Ca at 3.02 Å [distorted icosahedron]"}, "lowest_mixture_of_other_formulas": [{"formula": "CaNiCu4", "space_group": "P-6m2", "share_of_atoms": 0.462, "formation_energy_eV_per_atom": -0.116, "structure_is_by_analogy": true}, {"formula": "Cu", "share_of_atoms": 0.308}, {"formula": "Ni", "share_of_atoms": 0.231}], "energy_above_that_mixture_meV_per_atom": 29}, "notes_on_the_results": {"notes": ["The relaxed crystal is itself among the listed phases, one from Alexandria.", "No lower state came from starting with parallel or opposed spins. The first, coarse run had moments, which died in the relaxation."]}, "run_times": {"relaxation_and_ground_state": ["The learned potential PET-OMat, first guess at the structure, which DFT may not use (13 atoms): 6 s on 4 vCPUs (AMD EPYC).", "r²SCAN single point, 8 runs (13 atoms): from 15 s (180 k-points, light settings) to 60 s (180 k-points, spin-polarised, light settings) on 4 vCPUs (Intel Xeon), summing to 4.7 min.", "r²SCAN single point, 4 runs (spin-polarised, light settings): from 13 s (26 atoms, 90 k-points) to 41 s (26 atoms, 128 k-points) on 16 vCPUs, summing to 91 s.", "r²SCAN relaxation, 3 runs (13 atoms, 5 steps): from 12 s (256 k-points, spin-polarised) to 26 s (648 k-points) on 16 vCPUs, summing to 52 s.", "r²SCAN single point with band energies (13 atoms, 320 k-points, bands at 145 k-points): 30 s on 16 vCPUs (Intel Xeon).", "Together these used 65 vCPU-minutes."]}}